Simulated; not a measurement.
{"property": "how strain changes a hop's barrier", "host": "zircon-type ZrSiO4", "formula": "ZrSiO4", "defect": "an interstitial Al", "symbol": "Al_i", "method": "Plane-wave PAW DFT, in a supercell of 180 sites with one k-point away from Γ, Gaussian smearing of 0.01 eV and no symmetry, at 0 K and without vibrations, dispersion or spin–orbit coupling. The starts are the lowest form and the highest saddle of the lowest path for long-range travel that a search with elastic bands had found in r²SCAN, without strain and with an older build. r²SCAN relaxed the atoms to 0.005 eV/Å without strain, and to 0.01 at each strain of the series. The saddle, to twice those forces, came from a minimum-mode search that tested its curvature and order once but not its ends, and was mostly followed by relaxations across that mode and our own Newton steps along it. HSE06 and PBEsol each moved the atoms again, without strain. Each method has its own lattice and elastic constants, and its cutoff's middle is 570 eV in r²SCAN, 510 eV in HSE06 and 510 eV in PBEsol. Each relaxed cell was searched for lower electronic states. A strained one starts from the unstrained structure and magnetic order, so another form may come lower under strain. Dipoles come from the stress less the perfect supercell's, averaged over the defect's own symmetry. Charged formation energies have Kumagai and Oba's correction, with r²SCAN's static permittivity and its slope in the strain. Their dipoles take the band edge's own slope, in place of the program's estimated offset. A barrier is a plain difference of energies.", "known_error": "This kind missed its check against measurements. The main methods missed five measured migration volumes, all small, by 93% of their mean size on average. Only one was in a host with a gap, germanium, where r²SCAN has the right sign but over twice the size. No saddle's anisotropy was checked. A migration volume can depend on the supercell's size, mostly in oxides and Ge. In r²SCAN a larger supercell changed 13 of 77 migration volumes by over 10% and 0.5 Å³, with a median of 19% among those. Ten of them were among the 32 in oxides, and two among the five in Ge.", "definitions": "Strain and stress are positive in tension. The conventional cell's a lies along x and its b in the plane of x and y, and tensors are listed as xx, yy, zz, yz, xz and xy. The elastic dipole is minus the formation energy's slope in the strain, with the atoms' chemical potentials fixed. The relaxation volume is that energy's slope in the pressure, where 1 Å³ is 6.24 meV/GPa. It's the crystal's change of volume at a fixed number of sites. An atom's listed neighbours are only its nearest, and may leave out bonds that are over about a tenth longer. A charged defect's values depend on where its electrons go, and have the Fermi level tied to the valence band's top unless they name the conduction band. Where a strain splits either edge, dipoles and slopes take its mean. The barrier is the saddle's energy over the lowest form's, which needn't lie beside it, and leaves out the defect's formation. The migration dipole is the saddle's less the mean over the lowest form's orientations, and a positive migration volume means that pressure raises the barrier. Under biaxial strain the crystal is a film on the named plane with a free face, and under uniaxial stress a bar along the named direction with free sides, both by linear elasticity. Slopes are for the printed orientation under each equivalent plane or direction. The series takes at each sign the one that lowers the energy most, as if the defect could turn, and does so for the form and the saddle separately, so it gives the easiest copy of this hop, which needn't be enough for long-range travel. The barrier's slopes hold only while a strain splits the lowest form's orientations by less than kT.", "notes": ["This charge needn't be the stable one at a given Fermi level.", "Without strain, one such path runs only along one line, or any equivalent one, and the search found none as low that spreads further."], "host_crystal": {"space_group": "I4_1/amd", "a_b_c_Å": {"r²SCAN": [6.623, 6.623, 5.988], "HSE06": [6.616, 6.616, 5.966], "PBEsol": [6.616, 6.616, 5.976]}, "volume_per_atom_Å3": {"r²SCAN": 10.94, "HSE06": 10.88, "PBEsol": 10.9}, "bulk_modulus_GPa": {"r²SCAN": 223, "HSE06": 223, "PBEsol": 217}, "elastic_constants_in_r²SCAN_GPa": {"C11": 417, "C12": 66, "C13": 154, "C33": 480, "C44": 110, "C66": 49}, "band_gap_eV": {"r²SCAN": 5.24, "HSE06": 6.49, "PBEsol": 4.7}, "gap_under_pressure_meV_per_GPa": {"r²SCAN": 27.6, "HSE06": 27.5, "PBEsol": 25.8}}, "lowest_form": {"charge": 3, "net_spin_μB": 0, "structure_in_r²SCAN": {"point_group_within_0.1_Å": "2", "in_words": "One Al lies between the sites, with 6 O at 1.82 to 1.95 Å and 2 Si at 2.51 Å. The host's other largest moves are O by 0.46 Å, O by 0.46 Å, O by 0.31 Å and O by 0.31 Å.", "nearest_atoms_Å": ["Al 0.00 0.00 0.00", "O 1.77 -0.26 0.32", "O -1.77 -0.26 -0.32", "O 0.40 1.51 -1.12", "O -0.39 1.51 1.12", "O 0.34 -1.29 -1.42", "O -0.34 -1.29 1.42", "Si -1.80 -1.58 0.73", "Si 1.80 -1.58 -0.73"]}, "Bader_charges_and_volumes_in_r²SCAN": "Al +2.59 e and 3.0 Å³; the perfect host's O -1.52 e and 13.3 Å³; the perfect host's Si +3.32 e and 2.8 Å³; the perfect host's Zr +2.77 e and 9.6 Å³", "elastic_dipole_eV": {"r²SCAN": [19.0, 7.4, 9.9, 0.0, -0.1, 0.0], "HSE06": [18.8, 6.7, 11.3, 0.0, -0.4, 0.0], "PBEsol": [17.3, 6.5, 11.2, 0.0, -0.8, 0.0]}, "relaxation_volume_Å3": {"r²SCAN": 9.0, "HSE06": 8.9, "PBEsol": 8.7}, "relaxation_volume_with_the_Fermi_level_at_the_conduction_band_Å3": {"r²SCAN": 22.2, "HSE06": 22.2, "PBEsol": 21.1}}, "saddle": {"charge": 3, "net_spin_μB": 0, "structure_in_r²SCAN": {"point_group_within_0.1_Å": "2", "in_words": "One Al lies between the sites, with 4 O at 1.75 to 1.79 Å and 1 Si at 2.45 Å. The host's other largest moves are Zr by 0.32 Å.", "nearest_atoms_Å": ["Al 0.00 0.00 0.00", "O -1.64 0.34 -0.48", "O 0.35 -1.64 0.48", "O 1.48 0.35 -0.94", "O 0.35 1.48 0.94", "Si 1.73 1.73 0.01", "Zr -1.98 -1.97 0.00"]}, "Bader_charges_and_volumes_in_r²SCAN": "Al +2.57 e and 3.2 Å³", "elastic_dipole_eV": {"r²SCAN": [17.6, 17.6, 11.3, -0.2, 0.2, -0.2], "HSE06": [17.1, 17.1, 12.3, -0.3, 0.3, -0.2], "PBEsol": [16.0, 16.0, 11.8, -0.7, 0.7, -0.3]}, "relaxation_volume_Å3": {"r²SCAN": 11.7, "HSE06": 11.6, "PBEsol": 11.2}, "relaxation_volume_with_the_Fermi_level_at_the_conduction_band_Å3": {"r²SCAN": 24.9, "HSE06": 24.8, "PBEsol": 23.6}}, "hop": {"largest_moves_between_its_ends": "Al by (-0.2, 0.2, -1.5) Å", "barrier_eV": {"r²SCAN": 0.49, "HSE06": 0.51, "PBEsol": 0.5}, "migration_dipole_eV": {"r²SCAN": [4.3, 4.3, 1.3, -0.2, 0.2, -0.2], "HSE06": [4.3, 4.3, 0.9, -0.3, 0.3, -0.2], "PBEsol": [4.1, 4.1, 0.5, -0.7, 0.7, -0.3]}, "migration_volume_Å3": {"r²SCAN": 2.7, "HSE06": 2.6, "PBEsol": 2.4}, "slopes_of_the_barrier": {"meV_per_%_of_biaxial_strain": {"(0 0 1)": {"r²SCAN": -78, "HSE06": -80, "PBEsol": -78}}, "meV_per_%_of_strain_under_uniaxial_stress": {"[1 0 0], [0 1 0]": {"r²SCAN": -37, "HSE06": -38, "PBEsol": -37}}}, "classical_rates_with_an_assumed_prefactor_of_1e13_per_s": {"at_400_°C": {"log10_of_hops_per_s": {"r²SCAN": 9.3, "HSE06": 9.2, "PBEsol": 9.2}, "factor_at_1_GPa_of_pressure": {"r²SCAN": 0.75, "HSE06": 0.75, "PBEsol": 0.77}, "range_of_the_methods_in_decades": 0.2}}}, "agreement_of_the_methods": "Each of the defect's volumes and slopes has 3 methods. Of the 7 that aren't close to zero, they agree on every sign, and their range is a median 4% of the largest size.", "series_in_r²SCAN": {"hydrostatic_pressure": {"volume_change_%": [-1.5, 0.0, 1.5], "pressure_GPa": [3.48, 0.0, -3.21], "lowest_form": {"mean_distance_from_Al_to_its_6_nearest_O_Å": [1.89, 1.897, 1.903]}, "saddle": {"mean_distance_from_Al_to_its_4_nearest_O_Å": [1.764, 1.766, 1.769]}, "barrier_eV": [0.544, 0.488, 0.433]}, "biaxial_strain_on_(0 0 1)": {"strain_%": [-2.0, -1.0, 0.0, 1.0, 2.0], "stress_GPa": [-8.51, -4.05, 0.0, 3.64, 6.89], "volume_change_per_unit_strain": 1.36, "lowest_form": {"mean_distance_from_Al_to_its_6_nearest_O_Å": [1.881, 1.889, 1.897, 1.905, 1.913]}, "saddle": {"mean_distance_from_Al_to_its_4_nearest_O_Å": [1.755, 1.761, 1.766, 1.773, 1.78]}, "barrier_eV": [0.657, 0.569, 0.488, 0.412, 0.339]}, "uniaxial_stress_along_[1 0 0]_unless_another_is_named": {"strain_%": [-1.0, 0.0, 1.0], "stress_GPa": [-3.81, 0.0, 3.53], "volume_change_per_unit_strain": 0.65, "lowest_form": {"direction": ["[0 1 0]", null, "[1 0 0]"], "mean_distance_from_Al_to_its_6_nearest_O_Å": [1.892, 1.897, 1.9]}, "saddle": {"mean_distance_from_Al_to_its_4_nearest_O_Å": [1.764, 1.766, 1.77]}, "barrier_eV": [0.587, 0.488, 0.513]}}, "run_times": ["r²SCAN relaxation and search for lower states of the perfect supercell, in the DFT code (180 atoms): 416 s on 8 vCPUs (AMD EPYC).", "r²SCAN relaxation and search for lower states, in the DFT code (181 atoms): 776 s on 8 vCPUs (Intel Xeon).", "r²SCAN relaxations and searches for lower states under strain of the perfect supercell, in the DFT code, 4 runs (180 atoms): 612 to 976 s each on 8 vCPUs (AMD EPYC).", "r²SCAN relaxations and searches for lower states under strain, in the DFT code (181 atoms): 2,162 s on 8 vCPUs (Intel Xeon).", "r²SCAN saddle search and search for lower states, in the DFT code (181 atoms): 2,281 s on 8 vCPUs (Intel Xeon).", "r²SCAN saddle searches and searches for lower states under strain, in the DFT code (181 atoms): 5,014 s on 8 vCPUs (Intel Xeon).", "HSE06 relaxation and search for lower states of the perfect supercell, in the DFT code (180 atoms): 40 s on one H100.", "HSE06 relaxation and search for lower states, in the DFT code (181 atoms): 36 s on one H100.", "HSE06 saddle search and search for lower states, in the DFT code (181 atoms): 35 s on one H100.", "PBEsol relaxation and search for lower states of the perfect supercell, in the DFT code (180 atoms): 130 s on 8 vCPUs (AMD EPYC).", "PBEsol relaxation and search for lower states, in the DFT code (181 atoms): 93 s on 8 vCPUs (Intel Xeon).", "PBEsol saddle search and search for lower states, in the DFT code (181 atoms): 125 s on 8 vCPUs (Intel Xeon)."]}